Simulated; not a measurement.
{"formula": "Sr2Sn(OH)8", "space_group": "P2_1/c", "property": "effective masses", "method": {"name": "r²SCAN without spin–orbit coupling or phonons, as the bare bands' conductivity masses, averaged over each edge's carriers at 300 K", "program": "The DFT code and BoltzTraP2 26.3.1", "known_error": "We have no test on bands as narrow as its holes', whose masses depend strongly on the functional, and whose real carriers often hop as small polarons, while in our tests the electrons' masses of 12 semiconductors were 8% off HSE06's."}, "notes": ["A carrier's mass is the harmonic mean over directions.", "The distance to the next band is the least at one k-point, among the states within 0.1 eV of the edge.", "The remaining notes are on the crystal's structure and ground state.", "The gap in r²SCAN is typically 20 to 30% too narrow, by our tests."], "caution": "The crystal's structure or ground state is in some doubt; see the notes after the results.", "structure": {"cell": {"a": 5.998, "b": 11.065, "c": 6.102, "beta": 112.88}, "sites": [["Sr", "4e", 0.2738, 0.1294, 0.6044], ["Sn", "2a", 0, 0, 0], ["O", "4e", 0.0159, 0.1723, 0.8702], ["O", "4e", 0.1175, 0.5605, 0.2442], ["O", "4e", 0.3524, 0.0268, 0.2402], ["O", "4e", 0.4435, 0.7267, 0.4706], ["H", "4e", 0.144, 0.6997, 0.7365], ["H", "4e", 0.2397, 0.6241, 0.3257], ["H", "4e", 0.3624, 0.7416, 0.0673], ["H", "4e", 0.4231, 0.0858, 0.1686]], "relaxed_in": "r²SCAN", "starting_structure": "a measured one from the Crystallography Open Database"}, "values": {"electron_mass_mₑ": 0.46, "electron_masses_by_direction_mₑ": {"at 10° from a": 0.44, "along b": 0.47, "at 10° from the normal to the ab plane": 0.48}, "electron_density_of_states_mass_mₑ": 0.45, "effective_density_of_conduction_states_at_300_K_per_cm3": 7.7e+18, "conduction_bottom_at": "Γ", "distance_to_the_next_conduction_band_eV": 1.11, "hole_mass_mₑ": 8.9, "hole_masses_by_direction_mₑ": {"along c": 5.8, "along b": 8.8, "normal to the bc plane": 20}, "hole_density_of_states_mass_mₑ": 12, "effective_density_of_valence_states_at_300_K_per_cm3": 1e+21, "valence_top_at": "Γ", "distance_to_the_next_valence_band_eV": 0.0}, "ground_state": {"method": "r²SCAN", "program": "dft", "energy_above_hull_meV_per_atom": 0, "magnetic_order": "none"}, "notes_on_the_results": {"notes": ["The remaining notes are on the crystal's structure and ground state.", "Learned potentials relaxed some other structures of this formula and put them higher, and DFT didn't calculate them, so one may still be lower."]}, "run_times": {"this_property": ["r²SCAN single point with band energies, 6 runs (38 atoms, 24 k-points): from 11 s (bands at 50 k-points) to 49 s (bands at 320 k-points) on 16 vCPUs (AMD EPYC), summing to 3.0 min.", "r²SCAN single point with band energies (38 atoms, 24 k-points, bands at 1 k-point): 19 s on 4 vCPUs (AMD EPYC).", "BoltzTraP2, band interpolation and Boltzmann transport (38 atoms, 13 bands, 590 irreducible k-points): 19 s on 4 vCPUs (AMD EPYC).", "Together these used 51 vCPU-minutes."]}}